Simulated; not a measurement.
{"formula": "BiAlO3", "space_group": "R-3c", "property": "refractive index and optical absorption", "method": {"name": "r²SCAN by independent particles, moved to HSE06's gap, without excitons, local fields, phonons or spin–orbit coupling", "program": "dft", "known_error": "In our tests on 54 crystals with direct gaps over 1.2 eV, it missed the refractive index measured below the gap by 3% on average, while Abbe numbers were about a quarter too high, and absorption near the edge was often only half the measured."}, "notes": ["The onsets share the error of HSE06's gap. In our tests on 56 compounds of Tl, Pb or Bi, HSE06 without spin–orbit coupling missed the measured gap by 0.5 eV on average, and was usually too wide.", "Coordinates of k are in the reciprocal axes of the conventional cell.", "The remaining notes are on the crystal's structure and ground state.", "With spin–orbit coupling a gap in r²SCAN is usually too narrow, so it needn't be nearer the real one than the gap without."], "caution": "Some of these results are doubtful; see the notes after them.", "values": {"refractive_index_at_long_wavelengths": 2.44, "electronic_permittivity": 5.96, "refractive_index_at_589_nm": 2.55, "refractive_index_at_589_nm_by_polarisation": {"across c": 2.54, "along c": 2.58}, "birefringence_at_long_wavelengths": 0.025, "birefringence_at_589_nm": 0.045, "abbe_number": 17, "onset_of_direct_absorption_at_1_per_μm_eV": 3.69, "onset_above_band_gap_eV": 0.12, "onset_of_direct_absorption_at_10_per_μm_eV": 3.85, "direct_absorption_at_589_nm_per_μm": 0, "efficiency_of_an_ideal_solar_cell_0.5_μm_thick_by_direct_absorption_percent": 0.6}, "structure": {"cell": {"a": 5.361, "c": 12.957}, "sites": [["Bi", "6a", 0, 0, 0.25], ["Al", "6b", 0, 0, 0], ["O", "18e", 0.4424, 0, 0.25]], "relaxed_in": "r²SCAN", "starting_structure": "a calculated one from the Open Quantum Materials Database"}, "ground_state": {"method": "r²SCAN", "program": "dft", "energy_above_hull_meV_per_atom": 83, "magnetic_order": "none"}, "notes_on_the_results": {"notes": ["Every transition is moved up by 0.55 eV, which makes the least direct gap 3.69 eV, as in HSE06. The band gap in HSE06 is 3.57 eV, and without phonons nothing is absorbed between the two.", "The transition across r²SCAN's least direct gap, at the zone-boundary point k = (0, 0.5, 1), is allowed: its Kane energy 2|p|²/m is 3.19 eV, as a mean over polarisations (2.4 across c and 4.7 along c).", "Up to 11 eV, the mean ε₂, smoothed by 0.1 eV, has peaks of 3.1 at 4.1 eV and 9.7 at 6.0 eV.", "Spin–orbit coupling, which is left out, narrows the least direct gap by 0.55 eV, and may move the onsets by as much. A solar cell's efficiency could be far from this one.", "The remaining notes are on the crystal's structure and ground state.", "Another structure of this formula, one built by analogy with a form of BiGaO₃, in space group Pcca, lies 37 meV per atom below the crystal.", "Another structure of this formula, a measured one (COD 4002369) in space group R3c, lies 30 meV per atom below the crystal.", "Without spin–orbit coupling, a wide gap in r²SCAN of an oxide of Bi is typically within about 10% of the measured edge of absorption."]}, "run_times": {"this_property": ["HSE06 single point with band energies (10 atoms, 108 k-points, bands at 3 k-points): 13 s on 16 vCPUs (AMD EPYC).", "r²SCAN single point with independent-particle optics (10 atoms, 196 k-points, 98-point k-mesh for the optics, 63 bands, k·p interpolation between the k-points): 24 s on 4 vCPUs (AMD EPYC).", "r²SCAN single point with independent-particle optics (10 atoms, 196 k-points, 1 k-point for the optics, 16 empty bands): 8 s on 4 vCPUs (AMD EPYC).", "Together these used 5.6 vCPU-minutes."]}}